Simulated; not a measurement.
{"material": "amorphous Hf₇₁La₂₃Al₆ oxynitride with 36% N", "nominal_atomic_percent": {"Al": 2.33, "Hf": 27.6, "La": 8.94, "N": 22.0, "O": 39.12}, "how_its_cells_were_made": "The learned potential PET-MAD-S 1.6 cooled 6 melts of about 100 atoms (starting temperature 4400 to 4500 K) at 96 to 290 K/ps, with its pressure corrected to DFT's, to 45% of their starting temperature, and then to 300 K in a few ps. VASP, in r²SCAN+rVV10 without spin, then relaxed each glass's atoms and volume at 0 K. Springs kept the hot anions from pairing. So fast a quench leaves more disorder than a real glass has, and the composition may really crystallise or unmix.", "cell": "Number 1 of 6. One cell's values scatter about the glass's.", "atoms_in_the_cell": {"Al": 3, "Hf": 27, "La": 9, "N": 22, "O": 39}, "structure": {"method": "A learned potential's quench, last relaxed in r²SCAN+rVV10 by our DFT code.", "cubic_cell_side_angstrom": 11.176, "positions_angstrom": {"Al": [[7.64, 9.72, 1.17], [5.52, 0.75, 1.39], [6.52, 6.38, 1.55]], "Hf": [[7.31, 1.12, 9.92], [4.83, 8.75, 1.21], [1.15, 8.02, 4.06], [3.98, 5.55, 7.25], [3.01, 6.99, 10.14], [4.51, 2.75, 3.57], [6.58, 6.53, 9.42], [2.75, 8.99, 7.07], [4.36, 7.84, 4.13], [8.54, 0.21, 6.85], [1.11, 9.29, 0.32], [10.01, 11.16, 3.29], [6.54, 11.02, 4.17], [6.68, 8.37, 6.23], [1.35, 5.07, 4.58], [1.78, 3.79, 10.1], [3.3, 0.49, 8.65], [7.75, 3.94, 8.0], [9.36, 2.81, 5.54], [2.76, 0.86, 0.49], [0.03, 10.24, 6.37], [3.3, 5.37, 2.33], [9.06, 4.94, 10.84], [0.51, 6.23, 0.62], [7.93, 2.53, 2.06], [5.54, 1.6, 6.6], [5.63, 9.61, 9.5]], "La": [[9.17, 8.98, 9.52], [11.04, 0.99, 9.47], [2.58, 11.13, 3.71], [6.96, 5.17, 4.92], [10.0, 6.79, 6.74], [1.51, 2.29, 6.33], [5.1, 3.81, 10.86], [9.21, 7.4, 3.0], [0.15, 3.02, 2.17]], "N": [[2.72, 5.38, 0.34], [6.59, 1.99, 0.46], [11.05, 6.63, 4.58], [8.52, 0.34, 4.59], [1.03, 7.57, 10.29], [2.7, 3.67, 3.64], [8.93, 4.54, 6.52], [7.36, 10.31, 10.63], [10.42, 1.12, 6.56], [11.15, 4.6, 10.64], [1.75, 10.94, 7.32], [3.88, 1.31, 2.12], [7.55, 2.17, 6.99], [4.23, 9.97, 8.09], [2.67, 6.63, 3.94], [9.51, 9.52, 7.22], [5.91, 4.99, 8.23], [8.11, 7.25, 5.49], [6.83, 5.46, 11.14], [5.13, 6.97, 5.96], [5.08, 7.82, 10.29], [4.87, 6.9, 2.28]], "O": [[2.36, 4.76, 6.33], [0.58, 8.1, 2.03], [9.13, 3.93, 1.38], [7.56, 5.87, 2.86], [0.87, 8.35, 6.49], [6.91, 8.43, 8.36], [8.43, 3.14, 9.72], [1.2, 2.2, 0.23], [8.9, 0.38, 8.9], [4.62, 10.79, 0.06], [6.12, 9.05, 4.38], [8.57, 6.11, 9.07], [3.69, 1.92, 7.28], [1.15, 2.7, 8.54], [2.0, 10.88, 10.12], [9.07, 9.69, 2.2], [7.05, 8.08, 1.24], [2.96, 9.11, 5.1], [4.76, 0.8, 4.85], [3.13, 7.22, 8.03], [11.15, 3.59, 4.95], [5.7, 0.91, 8.8], [3.45, 2.15, 10.18], [0.12, 9.85, 4.33], [3.25, 4.93, 9.09], [0.93, 5.22, 2.4], [3.85, 9.41, 2.82], [6.35, 1.59, 3.03], [6.28, 10.44, 2.08], [9.44, 1.31, 1.85], [8.3, 3.28, 3.95], [3.01, 8.5, 0.44], [0.43, 1.22, 3.68], [10.65, 10.16, 10.7], [5.32, 3.33, 5.43], [5.04, 4.15, 2.22], [6.59, 10.77, 6.32], [9.68, 6.62, 0.68], [1.56, 10.84, 1.63]]}}, "density": {"method": "The volume that VASP's r²SCAN+rVV10 gave after the learned potential's quench.", "known_error": "It was 4% from the measured density (root mean square) in 45 oxide glasses and dense films.", "g_per_cm3": 8.43}, "thermal_conductivity": {"method": "Calculated by the harmonic theory of Allen and Feldman, in r²SCAN+rVV10 without spin, by our plane-wave PAW DFT code. That relaxed the cell's atoms again at its volume, to 0.003 eV/Å, and found its force constants by perturbation theory, at 500 eV and Γ. They were interpolated to 4×4×4 wavevectors, with the long-ranged forces of the Born charges. A mode's diffusivity sums its couplings to the others by the heat flux, and we gave that sum's delta function a Gaussian's standard deviation of 1.1 meV, which is four spacings of the lower half of the modes. The modes have Bose–Einstein statistics, and the structure is frozen at every temperature. Anharmonicity, the long free paths of sound waves, any electrons' heat and a film's interfaces are left out.", "known_error": "It usually reads low, and it failed its check on films. For about 55 bulk oxide glasses at room temperature, it gave a median 0.8 of the measured value, and 0.65 to 1.1 for eight in ten. About a quarter of those were measured as diffusivities, which we multiplied by our own heat capacities. For 19 oxide and nitride films the median was 0.8 too, but that range was 0.5 to 1.6, and it predicted the changes between one laboratory's films no better than assuming none. In–Zn and In–Ga–Zn oxides read 0.45 to 0.75, and no oxide of Hf or Zr could be checked. Other temperatures are nearly unchecked, and the cold values can be much lower still, as Si₃N₄'s was at 100 K.", "at_300_k_w_per_m_k": 0.728, "along_x_y_and_z_at_300_k_w_per_m_k": [0.734, 0.726, 0.723], "by_temperature_w_per_m_k": {"100 K": 0.386, "150 K": 0.513, "200 K": 0.609, "250 K": 0.678, "300 K": 0.728, "400 K": 0.79, "500 K": 0.825, "600 K": 0.846}}, "dielectric_response": {"method": "Perturbation theory in r²SCAN+rVV10 by our DFT code, on a shifted 2×2×2 mesh, with the ions' part from the harmonic modes at Γ. One soft mode can dominate that part in a cell.", "known_error": "These weren't themselves checked against measurements. In 356 oxide cells both constants were a median 2% above those of a method in VASP, whose static constant erred by about 25% against measured oxides. That one was 1.6 to 1.8 times too high for five of nine films with much La or Zr, and only 0.4 to 0.6 of the four highest measured constants, those of Nb₂O₅, SrTa₂O₆, LaLuO₃ and a bismuth borate.", "electronic_dielectric_constant": 5.23, "static_dielectric_constant": 23.9, "mean_born_charges_e": {"Al": 2.89, "Hf": 4.68, "La": 4.22, "N": -3.16, "O": -2.65}}, "notes_on_the_results": {"remarks": ["1 of the 6 melts showed Bragg peaks at first, and ended amorphous only when cooled again, faster."]}, "run_times": ["r²SCAN+rVV10 relaxation, perturbation theory with a field and Allen–Feldman sums in our DFT code (100 atoms): 1,330 s on 16 vCPUs (AMD EPYC)."]}